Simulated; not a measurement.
{"formula": "Na4SbO5", "space_group": "I4", "property": "band gap", "method": {"name": "HSE06, without phonons or spin–orbit coupling, but for the values that name the coupling", "program": "dft", "known_error": "We have no test on such magnets, and in our tests on 44 magnetic insulators of 3d metals HSE06 missed the measured gap by 0.7 eV on average."}, "notes": ["That is with the moments along c, and is only an estimate, since a magnet's band edges may be other states in the two methods.", "The remaining notes are on the crystal's structure and ground state.", "r²SCAN can choose the wrong magnetic order, or give one to a crystal that really has none."], "caution": "The crystal's structure or ground state is in some doubt; see the notes after the results.", "structure": {"cell": {"a": 7.281, "c": 4.828}, "sites": [["Na", "8c", 0.0874, 0.2989, 0], ["Sb", "2a", 0, 0, 0.4572], ["O", "2a", 0, 0, 0.0586], ["O", "8c", 0.0768, 0.2544, 0.5179]], "relaxed_in": "r²SCAN", "starting_structure": "a calculated one from the Alexandria database"}, "values": {"band_gap_eV": 0.75, "gap_type": "direct", "valence_top_at": "Γ", "conduction_bottom_at": "Γ", "least_direct_gap_eV": 0.75, "band_gap_with_spin_orbit_eV": 0.74, "sizes_of_the_largest_moments_within_atomic_spheres_μB": {"O": 0.24}}, "ground_state": {"method": "r²SCAN", "program": "dft", "energy_above_hull_meV_per_atom": 100, "band_gap_eV": 0.31, "band_gap_with_spin_orbit_eV": 0.3, "magnetic_order": "ferromagnetic", "kind_of_order_is_decided_in_this_method": false}, "notes_on_the_results": {"notes": ["Both edges belong to the minority spin.", "The gap with spin–orbit coupling is HSE06's, less the 0.01 eV that the coupling takes from the gap in r²SCAN on this structure.", "The coupling changes the ground state's gap by at most a third, and on average narrows its direct gaps by under a third of the least one, so the bands are taken not to be inverted by it.", "The remaining notes are on the crystal's structure and ground state.", "The magnetic order is undecided, since the lowest states are too close to rank with confidence.", "The gap depends on the order: in r²SCAN and on the same k-points, another state, with opposed spins and no net moment, has a gap that is 0.19 eV wider."]}, "run_times": {"this_property": ["HSE06 single point with band energies (10 atoms, 81 k-points, bands at 8 k-points, spin-polarised): 41 s on 16 vCPUs (Intel Xeon)."]}}